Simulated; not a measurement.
{"formula": "KAgHg2Cl8", "space_group": "P-1", "property": "relaxed structure and formation energy", "method": {"name": "r²SCAN+rVV10", "program": "dft", "known_error": "On crystals of molecules or chains in our tests, it missed measured formation enthalpies by 0.07 eV per atom and volumes by 3% on average. Its competing phases and elements may have used any of our builds. Put on one zero, their energies agreed within 0.13 meV per atom in nine of ten, but about one magnetic run in fifty ended in another state."}, "notes": ["The values with spin–orbit coupling rest on a further run, with no atom moved. All the others leave it out.", "The hull is built from a list of measured and predicted phases of these elements, in the same method. Most of those were relaxed by a learned potential and then loosely by DFT, which in a few left the potential's cell as it was.", "In our tests the cohesive energies of 22 transition metals missed by 0.4 eV per atom on average, and a compound carries its elements' errors in proportion.", "A label such as Cl1 counts that element's sites, in the structure's order.", "The formation energy is relative to bcc K, fcc Ag, solid Hg and Cl₂ molecules.", "Our list of phases has no other structure of this formula, so none was compared."], "caution": "Some of these results are doubtful; see the notes after them.", "structure": {"cell": {"a": 6.239, "b": 7.006, "c": 8.26, "alpha": 81.35, "beta": 72.43, "gamma": 86.24}, "sites": [["K", "1a", 0, 0, 0], ["Ag", "1b", 0, 0, 0.5], ["Hg", "2i", 0.4787, 0.503, 0.2688], ["Cl", "2i", 0.1991, 0.8291, 0.6733], ["Cl", "2i", 0.2788, 0.9089, 0.2614], ["Cl", "2i", 0.2375, 0.3588, 0.5243], ["Cl", "2i", 0.2674, 0.3757, 0.9911]], "relaxed_in": "r²SCAN+rVV10", "before_relaxation": {"source": "a calculated one from the Alexandria database", "space_group": "P-1", "cell": {"a": 6.614, "b": 7.474, "c": 8.588, "alpha": 81.71, "beta": 75.51, "gamma": 85.69}, "sites": [["K", "1a", 0, 0, 0], ["Ag", "1b", 0, 0, 0.5], ["Hg", "2i", 0.4927, 0.5201, 0.2695], ["Cl", "2i", 0.2, 0.8517, 0.6733], ["Cl", "2i", 0.2448, 0.9003, 0.277], ["Cl", "2i", 0.2614, 0.3742, 0.4947], ["Cl", "2i", 0.2867, 0.3549, 0.9724]]}}, "values": {"formation_energy_eV_per_atom": -0.937, "energy_above_hull_meV_per_atom": 54, "cohesive_energy_eV_per_atom": 2.28, "band_gap_eV": 1.04, "gap_is_direct": false, "least_direct_gap_eV": 1.14, "density_g_per_cm3": 4.06, "volume_Å3_per_atom": 28.35, "magnetic_order": "none", "formation_energy_with_spin_orbit_eV_per_atom": -0.936, "band_gap_with_spin_orbit_eV": 1.03, "least_direct_gap_with_spin_orbit_eV": 1.13, "dimensions_of_bonding": 1, "is_polar": false, "nearest_neighbours_Å": {"Ag–Cl": 2.32, "Hg–Cl": 2.32, "K–Cl": 3.0}, "neighbours": {"K": "6 Cl (2 at 3.00, 2 at 3.13 and 2 at 3.19 Å)", "Ag": "6 Cl (2 at 2.32, 2 at 2.34 and 2 at 3.06 Å)", "Hg": "6 Cl (2 at 2.32 to 2.33 and 4 at 3.03 to 3.22 Å, the nearest two 176° apart)", "Cl1 and Cl2": "1 Ag at 2.32 to 2.34 Å, 1 K at 3.00 to 3.13 Å and 1 Hg at 3.03 to 3.05 Å", "Cl3": "2 Hg at 2.32 and 3.09 Å and 1 Ag at 3.06 Å", "Cl4": "2 Hg at 2.33 and 3.22 Å and 1 K at 3.19 Å"}, "shortest_distances_of_other_pairs_Å": {"Hg–Hg": 3.9}, "lowest_mixture_of_other_formulas": [{"formula": "HgCl2", "space_group": "Pnma", "share_of_atoms": 0.5, "formation_energy_eV_per_atom": -0.845, "structure_is_from": "the Materials Project"}, {"formula": "KAgCl3", "space_group": "R-3c", "share_of_atoms": 0.417, "formation_energy_eV_per_atom": -1.323, "structure_is_from": "the Materials Project"}, {"formula": "Cl2", "space_group": "Cmce", "share_of_atoms": 0.083, "formation_energy_eV_per_atom": -0.207, "structure_is_from": "the Materials Project"}], "energy_above_that_mixture_meV_per_atom": 54}, "notes_on_the_results": {"notes": ["DFT reaches this structure both by itself and after a learned potential has taken the relaxation's first steps. No distortion of lower symmetry was looked for, except any that an order of spins or orbitals brings, so the crystal may be unstable against one.", "Through its 6 Cl, Ag shares corners with 8 Hg. Through its 6 Cl, Hg shares edges with 2 Hg, and corners with 4 Ag. That count leaves out K.", "The strongest bonds, judged by their lengths, form chains, and the shortest contact between those is Hg–Cl at 3.03 Å.", "No moments survive from a start with parallel spins.", "The band gap is indirect, from the zone-boundary point k = (0, 0.5, 0.5) to the zone-boundary point k = (0.5, 0.5, 0.5). The least direct gap lies at a point near k = (0.22, 0.12, 0.1). Here k is in the reciprocal axes of the conventional cell.", "At its size, the gap in r²SCAN+rVV10 is typically 20 to 40% too narrow, by our tests, and can be under half the real one."]}, "run_times": {"relaxation_and_ground_state": ["The learned potential PET-MAD, first guess at the structure, which DFT may not use (12 atoms): 14 s on 4 vCPUs (Intel Xeon).", "r²SCAN+rVV10 single point, 2 runs (12 atoms, spin-polarised): 4 s (32 k-points) and 12 s (30 k-points) on 16 vCPUs.", "r²SCAN+rVV10 single point (12 atoms, 24 k-points): 14 s on 4 vCPUs (Intel Xeon).", "r²SCAN+rVV10 relaxation, 4 runs (12 atoms): from 6 s (120 k-points, 2 steps) to 36 s (32 k-points, 13 steps) on 16 vCPUs, summing to 75 s.", "r²SCAN+rVV10 single point with band energies, 3 runs (12 atoms, 36 k-points): from 12 s (bands at 141 k-points) to 16 s (bands at 30 k-points) on 16 vCPUs (Intel Xeon), summing to 40 s.", "r²SCAN+rVV10+SOC single point with band energies (12 atoms, 24 k-points, bands at 15 k-points): 7 s on 16 vCPUs (AMD EPYC).", "Together these used 39 vCPU-minutes."]}}